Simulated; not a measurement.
{"formula": "CsTl2PuCl6", "space_group": "P2_1/c", "property": "orbital make-up of the electronic states", "method": {"name": "r²SCAN+U (U = 1 eV on Pu), with Löwdin's projections of the states", "program": "dft", "known_error": "We haven't tested it with a U on an f shell, and without a U another choice of orbitals often changes a share by 10 to 60% of itself, and typically moves a centre by 0.1 eV, or by 0.3 for an early metal's d and 0.7 for a metal's p."}, "notes": ["The DFT code projects the states on free atoms' orbitals, made orthogonal by Löwdin's method, and our own script averages over energy, so counts and shares are approximate.", "A shell's centre is the mean energy of the middle 80% of its filled states, over all its element's atoms, and its marks are the means around their 10% and 90% points. Its count includes its share of the bonds, so a formally empty shell has one too.", "Energies are from the valence-band top, and states are counted down to −12 eV, or −17 for Cs 5p, Tl 6s, Tl 6p, Pu 6d and Cl 3p. A shell may have gaps between its marks, so its centre is a mean and needn't be a level. Weight in a distant band can pull a mark far out, and the centre too.", "The U lowers the filled states of the shell that it acts on and raises the empty ones, so these figures depend on its size.", "In reality the 5f states of Pu are much changed by spin–orbit coupling and by correlation, which are left out, so their figures are only a rough guide.", "The shares of the highest filled and the lowest empty state are means over any states that are degenerate with them. Those within 0.3 eV can differ, since a flatter band nearby can outweigh that state.", "The rest of the states lies in shells that aren't named, such as most elements' outer s, or in no orbital, as between the atoms. Most metals' empty p shells aren't projected on, so their neighbours' counts and shares take in part of that weight.", "The empty d shell of Cs isn't projected on, so the other atoms' shares take in part of that weight.", "The d shell of Pu is wide enough to take in part of the neighbours' states, so its weight in the filled states can be too high.", "These states are calculated without spin–orbit coupling, which would split Cs 5p and Tl 6p.", "The remaining notes are on the crystal's structure and ground state.", "With spin–orbit coupling a gap in r²SCAN+U is usually too narrow, so it needn't be nearer the real one than the gap without.", "r²SCAN+U can choose the wrong magnetic order, or give one to a crystal that really has none."], "caution": "The crystal's structure or ground state is in some doubt; see the notes after the results.", "structure": {"cell": {"a": 7.551, "b": 8.706, "c": 12.727, "beta": 121.68}, "sites": [["Cs", "2a", 0, 0, 0], ["Tl", "4e", 0.2038, 0.0566, 0.7267], ["Pu", "2d", 0.5, 0, 0.5], ["Cl", "4e", 0.1597, 0.1497, 0.4711], ["Cl", "4e", 0.2338, 0.7445, 0.8858], ["Cl", "4e", 0.4331, 0.1092, 0.2811]], "relaxed_in": "r²SCAN+U (U = 1 eV on Pu)", "starting_structure": "a calculated one from the Alexandria database"}, "values": {"filled_shells": {"Cs 5p": {"electrons_per_atom": 6.0, "centre_eV": -7.75, "lower_mark_eV": -7.8, "upper_mark_eV": -7.6}, "Tl 6s": {"electrons_per_atom": 1.9, "centre_eV": -4.01, "lower_mark_eV": -5.2, "upper_mark_eV": -1.5}, "Tl 6p": {"electrons_per_atom": 0.7, "centre_eV": null, "lower_mark_eV": null, "upper_mark_eV": -2.2}, "Pu 6d": {"electrons_per_atom": 1.8, "centre_eV": null, "lower_mark_eV": null, "upper_mark_eV": -2.6}, "Pu 5f": {"electrons_per_atom": 5.2, "centre_eV": -0.58, "lower_mark_eV": -2.3, "upper_mark_eV": 0.0}, "Cl 3p": {"electrons_per_atom": 5.5, "centre_eV": -2.69, "lower_mark_eV": -3.8, "upper_mark_eV": -1.9}}, "shares_within_0.3_eV_of_the_valence_band_top_percent": {"Pu 5f": 93, "Cl 3p": 6, "the rest": 1}, "shares_within_0.3_eV_of_the_conduction_band_bottom_percent": {"Pu 5f": 92, "Cl 3p": 6, "the rest": 1}, "shares_of_the_highest_filled_state_percent": {"Pu 5f": 96, "Cl 3p": 3, "the rest": 1}, "shares_of_the_lowest_empty_state_percent": {"Pu 5f": 93, "Cl 3p": 5, "Tl 6p": 1, "the rest": 2}, "other_spins_edge_below_the_valence_band_top_eV": 1.13, "other_spins_edge_above_the_conduction_band_bottom_eV": 1.42, "top_and_bottom_have_opposite_spins": false}, "ground_state": {"method": "r²SCAN+U", "program": "dft", "energy_above_hull_meV_per_atom": 28, "magnetic_order": "ferromagnetic", "kind_of_order_is_decided_in_this_method": false}, "notes_on_the_results": {"notes": ["Part of Tl 6p lies far down, among the s bands, which pull its lower mark down to −14.8 eV, and can pull its centre too, which comes out at −4.87 eV, so neither is given as a value.", "Part of Pu 6d lies far down, among the s bands, which pull its lower mark down to −15.0 eV, and can pull its centre too, which comes out at −5.88 eV, so neither is given as a value.", "The highest energy at which Cs 5p holds most of the states is −7.67 eV, and the next band begins 2.30 eV above that.", "The remaining notes are on the crystal's structure and ground state.", "The ground state's moments on plutonium are the spins alone, without the orbital moments that spin–orbit coupling brings. The real moments on plutonium, and their order, may be quite different, or they may vanish.", "The magnetic order is undecided, since the lowest states are too close to rank with confidence. The spins lie 7.6 Å or more apart and hardly couple, so they would be paramagnetic at all but the lowest temperatures.", "The electrons with a U may settle in several states, and this is the lowest that a search found in this cell."]}, "run_times": {"this_property": ["r²SCAN+U single point with density of states (20 atoms, 36 k-points, 280-point k-mesh for the density of states, spin-polarised): 4.6 min on 16 vCPUs (Intel Xeon)."]}}